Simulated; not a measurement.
{"formula": "W2Mo", "space_group": "Fmmm", "property": "plasma frequency and Fermi velocity", "method": {"name": "r²SCAN", "program": "The DFT code and BoltzTraP2 26.3.1", "known_error": "In our tests on 28 metals, its plasma frequencies missed the measured ones by 13% in the median and were mostly too high, most of all in the magnets Fe and FeSn, at 1.7 and 2.6 times the measured."}, "notes": ["BoltzTraP2 interpolated the bands from 711 irreducible k-points. The sums over the Fermi surface are at 300 K, without spin–orbit coupling. The plasma frequency is Drude's, unscreened. All electrons are taken to have one mean free path λ, which isn't calculated. Correlations that make electrons heavier are left out."], "structure": {"cell": {"a": 3.162, "b": 4.474, "c": 13.418}, "sites": [["W", "8i", 0, 0, 0.3335], ["Mo", "4a", 0, 0, 0]], "relaxed_in": "r²SCAN", "starting_structure": "a calculated one, made by putting other elements into a structure from the Materials Project or the Crystallography Open Database and relaxing it with the learned potential PET-OMat"}, "values": {"plasma_frequency_eV": 7.41, "rms_fermi_velocity_1e5_m_per_s": 8.87, "resistivity_times_mean_free_path_1e-16_ohm_m2": 8.41, "lowest_plasma_frequency_eV": 7.11, "highest_plasma_frequency_eV": 7.66, "resistivity_times_mean_free_path_along_best_axis_1e-16_ohm_m2": 7.71, "resistivity_times_mean_free_path_along_worst_axis_1e-16_ohm_m2": 9.51}, "ground_state": {"method": "r²SCAN", "program": "dft", "energy_above_hull_meV_per_atom": 6, "magnetic_order": "none"}, "notes_on_the_results": {"notes": ["The plasma frequency is 7.66 eV along a, 7.45 along b and 7.11 along c, with a root mean square of 7.41. On their own k-mesh, these sums have 0.42 states per eV and atom at the Fermi level.", "The resistivity times λ is 7.71 × 10⁻¹⁶ Ω m² along a, 8.20 along b and 9.51 along c, with a harmonic mean of 8.41."]}, "run_times": {"this_property": ["r²SCAN single point with band energies, 3 runs (3 atoms, 945 k-points): from 8 s (bands at 277 k-points) to 17 s (bands at 711 k-points) on 4 vCPUs (AMD EPYC), summing to 36 s.", "BoltzTraP2, band interpolation and Boltzmann transport, 2 runs (3 atoms, 8 bands): 11 s (277 irreducible k-points) and 12 s (711 irreducible k-points) on 4 vCPUs (AMD EPYC).", "Together these used 3.9 vCPU-minutes."]}}